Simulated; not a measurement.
{"material": "amorphous As₃₅Sb₁₄Se₅₁", "family": "chalcogenide glasses", "design": {"Ge": 0, "As": 35, "Sb": 14, "Si": 0, "Ga": 0, "chalcogens": {"Se": 100}}, "nominal_atomic_percent": {"As": 35, "Sb": 14, "Se": 51.0}, "method": "One small cell of this glass, which a learned potential quenched from the melt. r²SCAN-D3 in the DFT code relaxed the atoms without spin, in a cell whose volume the potential had set, and HSE06 was run on the result. A gap lies between a cell's highest filled and lowest empty levels at Γ. The gap without tail states leaves about four orbitals per hundred atoms out of each band. The formation energy is from the elements' crystals, with no correction. The quench is many orders of magnitude faster than any real melt's, and the glass has no hydrogen or pores, so a deposited film may be denser or lighter. This composition may crystallise or unmix when it is really melted. In tests r²SCAN-D3 lowered the potential's resting cells by 20 to 75 meV/atom, so the potential's structures are approximate. No glass with Sb and without Ge was compared with measurements. In such selenides this potential has given Sb four Se at 2.72 Å, where measured Ge–Ga–Sb–Se glasses have three at 2.58 Å, so this network may be its artefact.", "check_against_measurements": "None of these values has been checked against measurements.", "atoms_in_the_cell": {"As": 27, "Sb": 11, "Se": 40}, "shows_crystalline_order": false, "formation_energy_ev_per_atom": -0.074, "r2scan_gap_ev": 1.314, "r2scan_gap_without_tail_states_ev": 1.642, "hse06_gap_ev": 1.732, "hse06_gap_without_tail_states_ev": 2.086, "relaxation": {"converged": true, "steps": 15, "energy_change_ev": -1.352, "largest_force_left_ev_per_angstrom": 0.041}, "structure_from_the_learned_potential": {"cubic_cell_side_angstrom": 13.325, "positions_angstrom": {"As": [[1.396, 6.889, 9.766], [1.725, 6.215, 4.928], [8.247, 8.605, 0.809], [0.769, 7.294, 0.132], [3.139, 2.933, 7.971], [1.0, 10.861, 2.874], [3.406, 5.537, 1.929], [2.917, 12.824, 5.403], [7.332, 5.351, 13.006], [1.051, 5.071, 1.251], [8.867, 6.912, 2.518], [6.345, 5.393, 10.68], [2.158, 9.949, 10.918], [13.219, 5.646, 3.341], [10.508, 1.364, 4.593], [10.758, 6.0, 1.133], [12.388, 11.675, 5.942], [0.595, 9.219, 9.143], [1.516, 10.63, 0.42], [0.462, 1.514, 10.037], [11.555, 2.022, 6.765], [3.136, 4.105, 10.216], [9.442, 2.559, 12.147], [8.14, 9.793, 4.468], [1.443, 13.082, 13.148], [0.47, 2.32, 5.733], [12.532, 0.004, 4.098]], "Sb": [[7.571, 6.271, 7.308], [4.13, 11.603, 9.985], [5.843, 4.312, 4.564], [10.361, 7.778, 9.516], [5.31, 11.937, 0.271], [8.193, 12.69, 10.839], [7.123, 11.282, 7.356], [11.427, 6.57, 6.155], [9.326, 13.227, 1.113], [4.362, 9.144, 5.828], [7.769, 1.8, 6.861]], "Se": [[5.815, 1.817, 5.178], [12.78, 3.33, 3.772], [1.457, 11.115, 6.267], [5.286, 3.214, 10.843], [2.832, 7.531, 3.2], [6.025, 10.565, 11.48], [12.045, 11.657, 2.456], [10.222, 8.704, 7.081], [9.058, 10.98, 9.042], [4.919, 11.521, 4.851], [11.068, 1.688, 0.378], [8.224, 4.724, 9.392], [2.273, 0.779, 8.609], [5.209, 5.204, 6.922], [7.354, 10.39, 2.226], [11.999, 8.07, 1.046], [3.382, 3.873, 3.666], [2.145, 13.003, 3.073], [0.376, 7.965, 5.897], [8.87, 13.15, 5.507], [11.87, 5.845, 8.621], [6.3, 0.215, 8.442], [11.992, 9.593, 10.475], [6.212, 7.398, 0.325], [1.129, 4.104, 7.276], [6.525, 8.016, 4.732], [9.824, 11.548, 12.548], [5.368, 9.444, 8.253], [10.096, 8.542, 3.737], [0.224, 12.665, 11.122], [13.194, 6.199, 11.512], [8.885, 4.837, 5.663], [12.027, 13.202, 7.757], [9.908, 1.265, 10.176], [3.724, 9.998, 1.028], [9.503, 6.263, 12.391], [3.67, 0.075, 12.072], [3.256, 7.839, 11.011], [7.509, 1.319, 13.099], [1.726, 2.795, 11.657]]}}, "structure_relaxed_by_dft": {"cubic_cell_side_angstrom": 13.325, "positions_angstrom": {"As": [[1.187, 6.787, 9.55], [1.781, 6.187, 4.871], [8.371, 8.497, 0.52], [0.776, 7.159, 13.303], [3.205, 3.054, 8.289], [1.102, 10.943, 2.793], [3.402, 5.767, 1.809], [3.137, 12.911, 5.237], [7.457, 5.186, 13.032], [1.101, 5.027, 1.246], [8.922, 6.967, 2.417], [6.259, 5.251, 10.823], [2.132, 9.79, 10.824], [13.231, 5.423, 3.363], [10.651, 1.393, 4.628], [10.855, 5.959, 1.186], [12.619, 11.691, 6.291], [0.516, 9.202, 9.014], [1.149, 10.612, 0.357], [0.376, 1.567, 10.028], [11.687, 2.117, 6.782], [2.936, 4.167, 10.544], [8.991, 2.572, 12.351], [8.185, 9.926, 4.168], [1.36, 13.044, 13.064], [0.685, 2.257, 5.896], [12.613, 13.295, 4.389]], "Sb": [[7.51, 6.181, 7.466], [4.146, 11.346, 9.87], [6.013, 4.591, 4.394], [10.188, 8.077, 9.475], [5.016, 11.711, 0.372], [8.243, 12.701, 10.92], [7.353, 11.294, 7.335], [11.457, 6.702, 6.178], [9.395, 13.195, 1.238], [4.516, 9.049, 5.832], [7.732, 1.826, 6.852]], "Se": [[5.774, 2.148, 5.196], [0.082, 3.022, 3.65], [1.73, 11.298, 6.343], [4.984, 3.314, 11.489], [2.751, 7.658, 3.213], [5.989, 10.504, 11.571], [12.101, 11.764, 2.65], [10.304, 8.88, 7.004], [9.252, 11.133, 9.083], [5.051, 11.438, 4.843], [10.713, 2.076, 0.628], [7.731, 4.249, 9.247], [2.345, 0.904, 8.775], [5.029, 5.741, 6.565], [7.464, 10.303, 1.884], [12.074, 8.009, 0.958], [3.622, 3.964, 3.343], [2.358, 12.981, 2.913], [0.491, 7.917, 5.944], [8.891, 13.255, 5.391], [11.473, 5.923, 8.672], [6.202, 0.115, 8.227], [12.069, 9.523, 10.56], [6.311, 7.295, 0.246], [1.169, 4.093, 7.395], [6.736, 8.106, 4.84], [9.942, 11.62, 12.59], [5.611, 9.475, 8.32], [10.142, 8.631, 3.635], [0.087, 12.706, 11.057], [13.101, 6.13, 11.395], [8.767, 4.834, 5.734], [11.937, 13.315, 7.909], [9.783, 1.482, 10.374], [3.357, 9.729, 0.571], [9.659, 5.927, 12.325], [3.567, 13.192, 12.087], [3.161, 7.619, 10.692], [7.316, 1.023, 0.1], [1.51, 2.747, 11.818]]}}, "run_times": ["a learned potential's quench at 0.5 K/ps in LAMMPS, 4 melts to a run, 4 runs (400 atoms): 4,389 to 7,988 s each on 4 vCPUs (AMD EPYC, Intel Xeon).", "a learned potential's quench of 6 small cells in LAMMPS (78 atoms): 213 s on 4 vCPUs (AMD EPYC).", "r²SCAN-D3 relaxation, 6 runs (77 to 81 atoms): 113 to 567 s each on 16 vCPUs (AMD EPYC, Intel Xeon).", "r²SCAN-D3 single point, 6 runs (77 to 81 atoms): 9 to 23 s each on 16 vCPUs (AMD EPYC, Intel Xeon).", "HSE06 single point, 6 runs (77 to 81 atoms): 29 to 71 s each on 16 vCPUs (AMD EPYC, Intel Xeon)."]}